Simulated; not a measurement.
{"reaction": "SeH(NEtMe) → Se + HNEtMe", "what": "Reductive elimination of H–NEtMe from (ethylmethylamido)hydridoselenium, in the gas", "ligands": {"NEtMe": "ethylmethylamido"}, "about": "Each species is calculated as one uncharged molecule in vacuum, in its lowest form found, whatever its form in a real solid, liquid or vapour. Molecules are chosen to fill series, and some have never been made.", "series": ["Reductive elimination of H–NEtMe from MH(NEtMe), in the gas", "Reductive elimination of H–X from SeHX, in the gas"], "method": {"program": "The DFT code, in Gaussian basis sets, with all electrons and scalar relativity (X2C).", "structures": "Shapes, conformers and spins were searched with the learned potential OrbMol-v2. The lowest few of each spin were then relaxed in PBE0-D3(BJ), which also gave the harmonic vibrations. That used x2c-TZVPPall on C and H, and the energies' basis on other atoms.", "energies": "Single points on those structures, each with a search for lower electronic states, in x2c-TZVPPall (quadruple zeta from K on) with added diffuse functions, and with no counterpoise correction. Open shells are unrestricted, and so is a singlet where that lowers it. Each species has the spin that is lowest in ωB97M-V, which is the main method. ωB97M(2) is a double hybrid.", "CCSD(T)": "On restricted Hartree–Fock orbitals, in x2c-TZVPPall, plus MP2's change on going to x2c-QZVPPall with added diffuse functions. Hf to Hg instead have cc-pwCVTZ-PP and cc-pwCVQZ-PP, with core potentials. The valence is correlated, with any shells just under it, and the rest is frozen. It isn't extrapolated to a complete basis.", "thermal_terms": "An ideal gas at 1 bar, of rigid rotors with PBE0-D3(BJ)'s unscaled harmonic vibrations. The entropy of modes under about 100 cm⁻¹ is damped by Grimme's formula. Only one conformer counts, so entropies and free energies of floppy molecules are rough. All the methods share these terms, and the spin–orbit shift.", "charges_and_bond_orders": "Intrinsic charges and spin populations come from the DFT code's own form of intrinsic atomic orbitals, and bond orders are Wiberg–Mayer indices in similar orbitals.", "spin_orbit_coupling": "Only degenerate radicals' first-order lowering is counted, from their PBE0 orbitals, or for a free atom from the DFT code's built-in PBE atom."}, "check_against_measurements": "This reaction counts as unchecked, as the check had too few cases like it. On 16 measured enthalpies of reductive elimination (of H2, CH4, SiH4 or a halogen, mostly from groups 13 and 14), ωB97M-V is off by a mean of 11 kJ/mol (3.7%), and passes the marks that were set beforehand.", "check_of_the_search": "Of 139 random reactions that were searched again, with 2.5 times the effort and other random starts, 0 of 263 species and 2 of 32 saddles came out over 4 kJ/mol lower. The largest fall in a barrier was 41 kJ/mol (13%). The reaction enthalpies moved by a mean of 0.1 kJ/mol (0.04%). That leaves out 1 whose repeat hadn't ended.", "products_less_reactants": {"enthalpy_at_298_K_kJ_per_mol": {"ωB97M-V": 119.2, "PBE0-D3(BJ)": 130.3, "r²SCAN-D4": 131.9, "ωB97M(2)": 130.4, "CCSD(T)": 123.3}, "agreement": "The 5 values agree on its sign. They span 13 kJ/mol, or 11% of ωB97M-V's.", "its_parts_kJ_per_mol": {"ωB97M-V electronic energy": 121.8, "spin–orbit shift": -12.1, "PBE0-D3(BJ) zero-point energy": 7.3, "heating to 298 K": 2.2}, "PBE0-D3(BJ)_entropy_at_298_K_J_per_mol_K": 131, "ωB97M-V_Gibbs_energy_at_1_bar_kJ_per_mol": {"298 K": 80, "500 K": 54, "700 K": 28}, "D3(BJ)_dispersion's_part_of_PBE0's_value_kJ_per_mol": 10.4}, "barrier": {"path": "One step, in the reactant's spin, in which a hydrogen moves from the centre to the ligand, which leaves. No other mechanism was searched, and one may be faster. No saddle in the product's spin was searched, nor the crossing to it, so the real rate may be higher or lower by powers of ten.", "search": "It's the lowest found in 24 tries with the learned potential OrbMol-v2, refined in PBE0-D3(BJ). Only the potential's own saddle, which lies close by, was followed downhill to both sides.", "check_against_measurements": "This reaction counts as unchecked, as the check had too few cases like it. A check on 9 measured activation energies (of β-hydride elimination from alkyls of B, Al and Ga, and of the decay of SiH4, Si2H6 and GeH4) missed its marks, as only 5 gave a saddle in PBE0. With ωB97M-V added for such saddles, 9 of the same cases give one, and ωB97M-V is off by a mean of 10 kJ/mol (6.3%), and most on Si2H6, whose saddle lies under its products. Its changes between like molecules are 83% off, and too few are clear for a verdict.", "notes": ["The saddle is a singlet, and leads to products of that spin or to their complex. Reaching the triplet product needs a change of spin, and a saddle in that spin may lie lower."], "from_the_separate_reactants_to_the_saddle_without_tunnelling": {"enthalpy_at_298_K_kJ_per_mol": {"ωB97M-V": 141.2, "PBE0-D3(BJ)": 133.1, "r²SCAN-D4": 126.5, "ωB97M(2)": 138.4, "CCSD(T)": 134.3}, "agreement": "The 5 values agree on its sign. They span 15 kJ/mol, or 10% of ωB97M-V's.", "its_parts_kJ_per_mol": {"ωB97M-V electronic energy": 147.0, "spin–orbit shift": 0.0, "PBE0-D3(BJ) zero-point energy": -5.1, "heating to 298 K": -0.8}, "PBE0-D3(BJ)_entropy_at_298_K_J_per_mol_K": -4, "ωB97M-V_Gibbs_energy_at_1_bar_kJ_per_mol": {"298 K": 142, "500 K": 143, "700 K": 145}, "D3(BJ)_dispersion's_part_of_PBE0's_value_kJ_per_mol": -0.2}, "saddle_in_PBE0-D3(BJ)": {"imaginary_wavenumber_cm⁻¹": 1486, "breaking": [{"bond": "Se–H", "length_Å": 1.57, "order": 0.64}, {"bond": "Se–N", "length_Å": 1.99, "order": 0.95}], "forming": [{"bond": "N–H", "length_Å": 1.436, "order": 0.28}], "moving_hydrogen's_intrinsic_charge_e": 0.23, "centre's_intrinsic_charge_e": -0.19, "atoms_Å": "Se 0.000 0.000 0.000; H -0.116 -1.541 -0.277; C -2.519 -1.195 -1.825; C -1.205 -0.853 -2.486; N -0.049 -1.116 -1.647; C 1.217 -1.046 -2.336; H -2.537 -2.243 -1.519; H -3.339 -1.029 -2.526; H -2.686 -0.575 -0.944; H -1.199 0.200 -2.807; H -1.072 -1.470 -3.382; H 1.211 -1.762 -3.164; H 1.410 -0.040 -2.731; H 2.022 -1.304 -1.650"}}, "rates": {"method": "Transition-state theory for this one path, with no tunnelling or recrossing. It's capped where the step or its reverse would outrun the collisions of hard spheres 5 Å across. No saddle in the product's spin was searched, nor the crossing to it, so the real rate may be higher or lower by powers of ten. It's the forward rate alone, in the high-pressure limit, so a small molecule at a reactor's pressure can be far slower, and a surface far faster. The rates aren't checked against measurements, and an error of 10 kJ/mol changes one 8-fold at 300 °C. The methods share their entropies, whose error can be tenfold too, and isn't in the spread.", "200 °C": {"log10_of_the_rate_per_s": {"ωB97M-V": -2.8, "PBE0-D3(BJ)": -1.9, "r²SCAN-D4": -1.2, "ωB97M(2)": -2.5, "CCSD(T)": -2.1}, "spread_across_methods_in_powers_of_ten": 1.6, "in_ωB97M-V": {"set_by": "the saddle", "ΔH_kJ_per_mol": 140, "log10_of_the_prefactor_of_exp(−ΔH/RT)_per_s": 12.7}}, "300 °C": {"log10_of_the_rate_per_s": {"ωB97M-V": 0.0, "PBE0-D3(BJ)": 0.7, "r²SCAN-D4": 1.3, "ωB97M(2)": 0.2, "CCSD(T)": 0.6}, "spread_across_methods_in_powers_of_ten": 1.3, "in_ωB97M-V": {"set_by": "the saddle", "ΔH_kJ_per_mol": 140, "log10_of_the_prefactor_of_exp(−ΔH/RT)_per_s": 12.7}}, "400 °C": {"log10_of_the_rate_per_s": {"ωB97M-V": 1.9, "PBE0-D3(BJ)": 2.6, "r²SCAN-D4": 3.1, "ωB97M(2)": 2.1, "CCSD(T)": 2.5}, "spread_across_methods_in_powers_of_ten": 1.1, "in_ωB97M-V": {"set_by": "the saddle", "ΔH_kJ_per_mol": 139, "log10_of_the_prefactor_of_exp(−ΔH/RT)_per_s": 12.7}}}, "species": [{"species": "SeH(NEtMe)", "name": "(ethylmethylamido)hydridoselenium", "formula": "C3H9NSe", "spin": "singlet", "starts_relaxed": {"by the learned potential": 32, "by DFT, until clearly higher": 2}, "in_PBE0-D3(BJ)": {"bonds_to_the_centre": [{"ligand": "H", "count": 1, "distances_Å": {"Se–H": 1.487}, "bond_order": 0.94, "relaxed_force_constant_N_per_m": 303, "ligand's_intrinsic_charge_e": 0.02}, {"ligand": "NEtMe", "count": 1, "distances_Å": {"Se–N": 1.842}, "bond_order": 0.96, "relaxed_force_constant_N_per_m": 282, "ligand's_intrinsic_charge_e": -0.17}], "angles_degrees": {"H–Se–N": [98]}, "centre's_charge_e": {"intrinsic": 0.14, "Bader": 0.45}, "dipole_moment_D": 1.39, "highest_filled_level_eV": -6.65, "orbital_gap_eV": 6.35, "zero_point_energy_kJ_per_mol": 310.4, "entropy_at_298_K_J_per_mol_K": 354, "strongest_harmonic_infrared_bands_[cm⁻¹,km/mol]": [[2281, 57], [2949, 46], [2966, 78], [3052, 38], [3067, 40]], "atoms_Å": "Se 0.000 0.000 0.000; H 0.285 -1.292 -0.679; C -2.594 0.978 -1.709; C -1.251 0.766 -2.368; N -0.123 1.066 -1.498; C 1.124 1.133 -2.232; H -2.733 0.298 -0.867; H -3.395 0.798 -2.427; H -2.681 2.001 -1.339; H -1.159 1.443 -3.224; H -1.179 -0.259 -2.771; H 1.380 0.183 -2.727; H 1.040 1.905 -3.002; H 1.937 1.398 -1.558"}}, {"species": "Se", "name": "selenium atom", "formula": "Se", "spin": "triplet", "⟨S²⟩_in_ωB97M-V": 2.003, "spins_tried": ["singlet", "triplet"], "electronic_energies_of_other_low_spins_over_this_one_kJ_per_mol": {"broken-symmetry singlet (a mixture of spins, with ⟨S²⟩ = 1.01 in ωB97M-V)": {"ωB97M-V": 37.3, "PBE0-D3(BJ)": 37.9, "r²SCAN-D4": 34.9, "ωB97M(2)": 42.4}}, "in_PBE0-D3(BJ)": {"centre's_intrinsic_spin_population": 2.0, "dipole_moment_D": 0.0, "highest_filled_level_eV": -6.86, "orbital_gap_eV": 2.66, "zero_point_energy_kJ_per_mol": 0.0, "entropy_at_298_K_J_per_mol_K": 177, "atoms_Å": "Se 0.000 0.000 0.000"}}, {"species": "HNEtMe", "name": "ethylmethylamine", "formula": "C3H9N", "smiles": "CCNC", "spin": "singlet"}], "run_times": ["search over shapes, conformers and spins, with the learned potential OrbMol-v2, 2 runs (13 to 14 atoms): 16 to 55 s each on 4 vCPUs (AMD EPYC).", "PBE0-D3(BJ) relaxations and vibrations, in the DFT code, 3 runs (1 to 14 atoms): 22 to 213 s each on 4 vCPUs (AMD EPYC).", "single points in four functionals, with PBE0's charges and bond orders, in the DFT code, 5 runs (1 to 14 atoms): 11 to 183 s each on 4 vCPUs (AMD EPYC).", "CCSD(T) in a triple-zeta basis, and MP2 in a quadruple-zeta one, in the DFT code, 2 runs (14 atoms): 71 to 74 s each on 16 vCPUs (AMD EPYC).", "CCSD(T) in a triple-zeta basis, and MP2 in a quadruple-zeta one, in the DFT code (1 atoms): 7 s on 4 vCPUs (AMD EPYC).", "CCSD(T) in a triple-zeta basis, and MP2 in a quadruple-zeta one, in the DFT code (13 atoms): 26 s on 8 vCPUs (AMD EPYC).", "search for the saddle point, with the learned potential OrbMol-v2 (14 atoms): 186 s on 4 vCPUs (AMD EPYC).", "PBE0-D3(BJ) saddle search and vibrations, in the DFT code (14 atoms): 90 s on 4 vCPUs (AMD EPYC)."]}